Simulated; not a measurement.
{"formula": "CaLaRhPt", "space_group": "Amm2", "property": "Bader charges", "method": {"name": "r²SCAN, with Bader's analysis of the density", "program": "our DFT code", "known_error": "In our tests on over 100 crystals, our DFT code's and VASP's mean charges of an element differed by 0.01 e in the median, and by about 0.3 e at most, in perchlorates, where our DFT code's match a calculation with all the electrons."}, "notes": ["A Bader charge is not an oxidation state: in a salt it's usually smaller, and in an alloy it also counts how the atoms share the space.", "Our own script averages the atoms' charges, and gives any maximum of the density on a bond between two like atoms of a non-metal or metalloid to those atoms.", "Electrons between the atoms, as in an electride, count as an atom's unless the density has a maximum there.", "The values leave out spin–orbit coupling."], "values": {"mean_charges_e": {"Ca": 1.35, "La": 1.37, "Rh": -1.26, "Pt": -1.46}, "mean_basin_volumes_Å3": {"Ca": 13.6, "La": 22.5, "Rh": 26.7, "Pt": 30.2}}, "structure": {"cell": {"a": 4.21, "b": 3.984, "c": 11.1}, "sites": [["Ca", "2a", 0, 0, 0], ["La", "2b", 0.5, 0, 0.2809], ["Rh", "2a", 0, 0, 0.7221], ["Pt", "2b", 0.5, 0, 0.5587]], "relaxed_in": "r²SCAN", "starting_structure": "a calculated one from the Alexandria database"}, "ground_state": {"method": "r²SCAN", "program": "our DFT code", "energy_above_hull_meV_per_atom": 47, "magnetic_order": "none"}, "run_times": {"this_property": ["Our DFT code, r²SCAN single point with Bader charges (4 atoms, 2,304 k-points): 42 s on 4 vCPUs (AMD EPYC)."]}}